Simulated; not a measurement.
{"formula": "Ag3TaS4", "space_group": "P-43m", "property": "point defect", "of": {"defect": "interstitial Ag"}, "method": {"name": "DD-RSH-CAM supercell at one k-point, with the atoms held where r²SCAN+rVV10 left them after a search in PBEsol, and corrected for its size", "program": "VASP 6.6.1, with our DFT code for the band gap and the permittivities, and pydefect 0.10.1 for the correction"}, "notes": ["Charges from +3 to −1 were calculated, in a supercell of 48 atoms whose images lie 10.4 Å apart. There, at one mean-value k-point, away from Γ, VASP relaxed nine defect structures with PBEsol, and then, with r²SCAN+rVV10, the best at each charge that the defect held. A relaxation stops, often at its first step in the second functional, once it is predicted to gain under 4 meV more in the first or 8 meV in the second, and that gain is counted. One that runs out of steps may have up to 50 meV left. The size correction (after Kumagai and Oba) uses a static permittivity of 4.9.", "Where Ag has a partly filled d or f shell, its levels are less sure, since its structures and spins come from semilocal functionals, and a hybrid too can misplace such a shell.", "Each charge's spin was chosen at a k-point that splits degenerate levels, and in PBEsol unless another came close there, so a higher one may be the true one. Only its likeliest places were calculated, so a lower one may have been missed. Only the nearest neighbours are listed, so longer bonds may be left out.", "The remaining notes are on the crystal's structure and ground state.", "r²SCAN+rVV10 puts Cu's and Ag's filled d levels too high, so such a compound's gap is typically 0.6 to 1.1 eV too narrow, and can close."], "caution": "Some of these results are doubtful; see the notes after them.", "structure": {"cell": {"a": 6.015}, "sites": [["Ag", "3c", 0, 0.5, 0.5], ["Ta", "1b", 0.5, 0.5, 0.5], ["S", "4e", 0.2762, 0.2762, 0.2762]], "relaxed_in": "r²SCAN+rVV10", "starting_structure": "a calculated one, made by putting other elements into a structure from the Materials Project or the Crystallography Open Database and relaxing it with the learned potential PET-OMat"}, "values": {"host_band_gap_eV": 3.72, "stable_charges": [1, 0, -1], "transition_levels": [{"charges": "+1/0", "above_valence_band_eV": 2.71, "below_conduction_band_eV": 1.01}, {"charges": "0/-1", "above_valence_band_eV": 3.37, "below_conduction_band_eV": 0.35}]}, "ground_state": {"method": "r²SCAN+rVV10", "program": "our DFT code", "energy_above_hull_meV_per_atom": 34, "magnetic_order": "none"}, "notes_on_the_results": {"notes": ["VASP then ran DD-RSH-CAM on three of the defect's structures and on the perfect cell, with the atoms held. Those are the states that were stable in r²SCAN or might become so, with any other spin that lay lowest in PBEsol but that neither of the two could hold, and the hybrid hasn't tested any other charge. The valence-band top is the perfect cell's highest level, moved by r²SCAN's step from its k-point to the true top, and the gap of 3.7 eV is DD-RSH-CAM's by our DFT code. These values leave out spin–orbit coupling, which narrows the ground state's gap by 0.05 eV. DD-RSH-CAM's share of exact exchange falls from 100% at short range to 22% at long range, which is the inverse of the crystal's electronic permittivity, and is half way between at 0.4 Å. Where a band edge is made of d levels whose shell isn't full, DD-RSH-CAM's gap can be far too wide: by 1 to 3 eV in the monoxides from MnO to NiO (Liu et al., 2020, J. Phys.: Condens. Matter 32, 015502). In our tests it is 0.7 eV too wide in TiO₂, whose shell is empty, and in LiCoO₂, whose cobalt has no moment, it is 6.5 eV where HSE06 gives 4.2.", "As the Fermi level rises through the gap, the defect's charge goes from +1 to 0, then −1. (+1/0) lies 2.71 eV above the valence-band top and 1.01 eV below the conduction-band bottom. (0/−1) lies 3.37 eV above the valence-band top and 0.35 eV below the conduction-band bottom.", "Counting from the valence-band top, the study from r²SCAN+rVV10's energies, in HSE06's gap of 2.8 eV, has (+1/0) at 1.83 eV; (0/−1) at 2.49 eV. That puts (+1/0) 0.95 eV and (0/−1) 0.29 eV below HSE06's conduction-band bottom. Not all of that study's levels are settled.", "At a charge of +1, it has 3 S at 2.72 to 2.75 Å and 3 Ag at 2.92 Å. At a charge of 0, with one unpaired electron and 38% of the atoms' spin on one Ag and one Ta, it has 3 S at 2.79 Å and 3 Ag at 2.89 Å. At a charge of −1, it has 6 S at 2.84 to 3.45 Å, 3 Ag at 2.86 Å and 1 Ta at 3.26 Å."], "on_the_method": {"known_error": "This sort of defect wasn't checked systematically, but donors' levels deeper than 0.1 eV were 0.4 eV from measured ones on average, and anion vacancies' 0.2 eV."}}, "run_times": {"this_property": ["Our DFT code, r²SCAN DFPT permittivity and Born charges with their ground state (8 atoms, 5×5×5 k-mesh, further k-points of its own for the field's response): 20 s on 4 vCPUs (AMD EPYC).", "Our DFT code, RPA@r²SCAN dielectric matrix at one q-point with its ground state (8 atoms, 4 k-points, 908 empty bands, 150 eV screening cutoff): 16 s on 16 vCPUs (Intel Xeon).", "Our DFT code, DD-RSH-CAM single point (8 atoms, 54 k-points): 54 s on 16 vCPUs (Intel Xeon).", "Our DFT code, DD-RSH-CAM's screened stand-in single point with band energies (8 atoms, 54 k-points, bands at 2 k-points): 86 s on 16 vCPUs (Intel Xeon).", "Our DFT code, r²SCAN single point, 2 runs (8 atoms): 7 s (54 k-points) and 8 s (256 k-points) on 4 vCPUs (AMD EPYC).", "Our DFT code, r²SCAN single point with band energies, 3 runs (8 atoms, 54 k-points): from 7 s (bands at 6 k-points) to 11 s (bands at 4 k-points) on 4 vCPUs, summing to 26 s.", "Our DFT code, HSE06 single point with band energies (8 atoms, 54 k-points, bands at 2 k-points): 42 s on 16 vCPUs (AMD EPYC).", "Our DFT code, r²SCAN single point with band energies (8 atoms, 5×5×5 k-mesh, bands at 4 k-points): 6 s on 4 vCPUs (AMD EPYC).", "Our DFT code, r²SCAN DFPT Γ-point phonons, permittivity and Born charges with their ground state (8 atoms, 5×5×5 k-mesh, further k-points of its own for the field's response): 24 s on 16 vCPUs (AMD EPYC).", "pydefect, finite-size charge corrections, 12 runs: 2 to 3 s each on 4 vCPUs, summing to 33 s.", "Its runs, timed or not, include those on the perfect crystal, and the semilocal search for the defect's structures."]}}